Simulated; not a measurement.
{"formula": "Tl2CdZnF6", "space_group": "P4/mmm", "property": "electric field gradients and quadrupole couplings", "method": {"name": "r²SCAN", "program": "dft", "known_error": "In our tests on 74 crystals, 83 quadrupole couplings of various elements lay typically 10% from the measured ones, and within 25% four times in five, though small ones can be far off."}, "notes": ["The gradients are for atoms at rest. Vzz is the tensor's principal value of largest size. A coupling is the size of eQVzz/h, for the isotope's tabulated quadrupole moment Q (Stone, IAEA, INDC(NDS)-0833, 2021). A site's number counts its element's sites in the structure's order.", "Spin–orbit coupling is left out, which can move the gradients at and beside Tl. In our tests it moved some heavy elements' by next to nothing, and Bi's in Bi₂Se₃ by over half.", "We haven't compared a gradient at Tl with measurement, so the known error doesn't cover it.", "The remaining notes are on the crystal's structure and ground state.", "Without spin–orbit coupling, the gap in r²SCAN of a halide of Tl or Pb is typically about 10% too narrow.", "With spin–orbit coupling a gap in r²SCAN is usually too narrow, so it needn't be nearer the real one than the gap without."], "values": {"sites": {"Tl": {"Vzz_1e21_V_per_m2": -0.54, "asymmetry": 0.0}, "Cd": {"Vzz_1e21_V_per_m2": 8.19, "asymmetry": 0.0}, "Zn": {"Vzz_1e21_V_per_m2": -6.06, "asymmetry": 0.0, "Vzz_axis": "along c (towards a neighbouring F)", "isotope": "67Zn", "quadrupole_coupling_size_MHz": 17.9, "highest_NQR_line_MHz": 5.37}, "F1": {"Vzz_1e21_V_per_m2": 7.42, "asymmetry": 0.16}, "F2": {"Vzz_1e21_V_per_m2": 8.25, "asymmetry": 0.08}, "F3": {"Vzz_1e21_V_per_m2": 8.93, "asymmetry": 0.0}}}, "structure": {"cell": {"a": 4.3, "c": 8.456}, "sites": [["Tl", "2g", 0, 0, 0.2637], ["Cd", "1c", 0.5, 0.5, 0], ["Zn", "1d", 0.5, 0.5, 0.5], ["F", "2e", 0, 0.5, 0.5], ["F", "2f", 0, 0.5, 0], ["F", "2h", 0.5, 0.5, 0.2702]], "relaxed_in": "r²SCAN", "starting_structure": "a calculated one from the Alexandria database"}, "ground_state": {"method": "r²SCAN", "program": "dft", "energy_above_hull_meV_per_atom": 12, "magnetic_order": "none"}, "run_times": {"this_property": ["r²SCAN single point with electric field gradients (10 atoms, 216 k-points): 10 s on 4 vCPUs (Intel Xeon)."]}}